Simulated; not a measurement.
{"formula": "NiRh8", "space_group": "I4/mmm", "property": "magnetocrystalline anisotropy and orbital moments", "method": {"name": "r²SCAN with spin–orbit coupling, in the projected form, by second variation, summed by tetrahedra", "program": "dft", "known_error": "On 20 ferromagnetic metals in our tests, given their measured structures and orders, it had the measured easy direction for 16 and the anisotropy constant within a factor of two for 10, but another order can reverse its sign. r²SCAN has no unique form for spins that can tilt. On 60 random magnets with small cells, in the DFT code but with smearing, older PAW data and coarser k-meshes, the spin–orbit part in its multicollinear form, which we trust less, differed from the projected form's by a median of 21%, and had the other sign for 6. In the projected form, second variation came within 10% of self-consistent runs for 56 of the 58 of those that had both."}, "notes": ["The anisotropy is for 0 K, and includes the dipolar energy. We haven't tested the orbital moments against measurements.", "An element's sites are numbered as they come in the structure.", "The remaining notes are on the crystal's structure and ground state.", "r²SCAN can give a metal moments that are too large, or that the real one lacks, and can choose the wrong order."], "values": {"anisotropy_constant_MJ_per_m3": 0.026, "anisotropy_energy_meV_per_magnetic_atom": 0.019, "easy_axis": "c", "direction_is_clear_of_the_k_point_error": false, "orbital_moments_μB": {"spins along c": {"Ni": 0.045, "Rh1": 0.011, "Rh2": 0.004}, "spins along [110]": {"Ni": 0.05, "Rh1": 0.013, "Rh2": 0.005}}}, "structure": {"cell": {"a": 8.001, "c": 3.772}, "sites": [["Ni", "2a", 0, 0, 0], ["Rh", "8h", 0.3342, 0.3342, 0], ["Rh", "8i", 0.3327, 0, 0]], "relaxed_in": "r²SCAN", "starting_structure": "a calculated one from the Alexandria database"}, "ground_state": {"method": "r²SCAN", "program": "dft", "energy_above_hull_meV_per_atom": 32, "magnetic_order": "antiferromagnetic"}, "notes_on_the_results": {"notes": ["In the calculated order, spins are parallel out to 3.77 Å, and opposed in all of the Ni–Ni pairs at 5.96 Å and in none at 7.54 Å. The real crystal's pattern can be another.", "Spin–orbit coupling is added to the collinear state by second variation. In r²SCAN the spin moments within atomic spheres are Ni ±0.79, Rh1 ±0.16, Rh2 ±0.06 μB.", "The easy axis comes out as c. Spins at right angles to it, along [110], cost 0.019 meV per magnetic atom more, so K = 0.026 MJ/m³, to within about 0.061 from the k-points and how they are summed. K is too near its error, so which direction is easier isn't settled.", "In meV per magnetic atom, the energy along [110] less that along c is made of +0.0274 from spin–orbit coupling in second variation with smearing, −0.0125 from removing the smearing and +0.0046 from the dipolar fields between the atoms (without a sample's shape). Half the change in each element's spin–orbit energy is Ni −0.0393, Rh +0.0699. That splits what two elements cause together equally between them, and would add up to the first part if second order were exact.", "Orbital moments are means over a site's atoms, projected on orthogonalised (Löwdin) atomic orbitals, in second variation, and positive where parallel to the atom's spin.", "The dipolar part is summed over the spin density of the run without spin–orbit coupling. It leaves out each atom's field on itself, taking an atom to be all the points that lie nearest to it.", "In its projected form, r²SCAN sees the spin density only along the direction that is being tested, so a tilt of the spins away from that direction has no exchange field.", "The finest k-mesh has 2,000 points. The directions' energies are summed on it by tetrahedra, which have no smearing but converge more slowly with the k-mesh. The density, the spin and orbital moments and the elements' shares have a Gaussian smearing of 0.1 eV. The PAW data and the cutoff, of 528 eV, are the defaults of the DFT code."]}, "run_times": {"this_property": ["r²SCAN single point (18 atoms, 250 k-points, spin-polarised): 32 s on 8 vCPUs (Intel Xeon).", "NumPy and SciPy, dipolar sum over the spin density: 7 s on 8 vCPUs (Intel Xeon).", "r²SCAN single point with force-theorem magnetic anisotropy, continued from the converged state (18 atoms, 250 k-points, 2,000-point k-mesh for the non-self-consistent bands, spin-polarised): 9.9 min on 8 vCPUs (Intel Xeon).", "Together these used 84 vCPU-minutes."]}}